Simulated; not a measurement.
{"formula": "Ni3S2", "space_group": "Cmcm", "property": "magnetic ground state among collinear orders", "method": {"name": "r²SCAN", "program": "dft", "known_error": "On metals of V to Ni other than oxides and halides in our tests, it told rightly whether a magnet has a net moment or is an antiferromagnet in 82 of 96, made strong magnets' net moments 14% too large on average, and gave moments to 13 of 22 that have no magnetic order. Its competing phases and elements may have used any of our builds. Put on one zero, their energies agreed within 0.13 meV per atom in nine of ten, but about one magnetic run in fifty ended in another state."}, "notes": ["The moments are spins alone, and a site's is that within a sphere whose radius is about 0.4 of its atom's shortest bond.", "A label such as Ni1 counts that element's sites, in the structure's order.", "Plain r²SCAN's moments in the antiferromagnetic metals that we tested were about right where the measured ones are large, but 1 to 2 μB too high where those are about 2 μB or less. Plain r²SCAN also gives moments, small or large, to many metals that have no magnetic order."], "caution": "Some of these results are doubtful; see the notes after them.", "values": {"magnetic_order": "antiferromagnetic", "kind_of_order_is_decided_in_this_method": true, "net_moment_μB_per_formula_unit": 0.0, "site_moments_μB": {"Ni1": [0.73, -0.73], "Ni2": [0.11, -0.11]}, "list_of_orders": [{"order": "the ground state's order (spins opposed in all of the Ni1–Ni1 pairs at 3.21 Å, none at 3.49 Å, all at 4.74 Å and half at 5.76 Å)", "energy_meV_per_magnetic_atom": -33}, {"order": "spins opposed in none of the Ni1–Ni1 pairs at 3.21 Å, all at 3.49 Å, all at 4.74 Å and none at 5.76 Å", "energy_meV_per_magnetic_atom": -28}, {"order": "spins opposed in none of the Ni1–Ni1 pairs at 3.21 Å, all at 3.49 Å, all at 4.74 Å and all at 5.76 Å (0.6 μB on Ni)", "energy_meV_per_magnetic_atom": -24}, {"order": "no moments", "energy_meV_per_magnetic_atom": 0}]}, "structure": {"cell": {"a": 3.219, "b": 11.11, "c": 6.795}, "sites": [["Ni", "4c", 0, 0.4643, 0.25], ["Ni", "8f", 0, 0.3337, 0.5684], ["S", "4a", 0, 0, 0], ["S", "4c", 0, 0.2593, 0.25]], "relaxed_in": "r²SCAN", "starting_structure": "a calculated one from the Open Quantum Materials Database"}, "ground_state": {"method": "r²SCAN", "program": "dft", "energy_above_hull_meV_per_atom": 137}, "notes_on_the_results": {"notes": ["By their coarse meshes of k-points, the list's energies can be several meV off.", "The crystal lies 137 meV per atom above another structure of this formula, a measured one (COD 9000564) in space group R32.", "Spins are opposed in all of the Ni1–Ni1 pairs at 3.22 Å and in none at 3.49 Å. The spins form alternating (110) layers, 3.1 Å apart. The pairs that S bridges at over 140° are Ni–S–Ni at 4.75 Å (180°), all opposed. Only some starts reach its moments, and DFT often gives such a metal moments that the real one lacks, so this one's may not be real.", "This is the lowest state found from 12 collinear starts. The list's distances and energies, per magnetic atom, are from rougher runs with fewer k-points, on the structure relaxed from parallel spins. With the two compared states relaxed and with the full k-points, this state lies 41 meV per magnetic atom below the state without moments. The atoms that count as magnetic here are 1/3 of the Ni."]}}